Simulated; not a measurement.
{"formula": "C12H21N2NaS", "space_group": "P-1", "property": "Seebeck coefficient against doping and temperature", "of": {"carriers": "holes"}, "method": {"name": "Boltzmann equation at a constant relaxation time, on r²SCAN's bands with spin–orbit coupling and without rVV10", "program": "The DFT code and BoltzTraP2 26.3.1", "known_error": "In our only tests with gaps over 1 eV in r²SCAN, on three oxides and TiCoSb, whose gaps reach 2.2 eV, it fell short of all 14 measured coefficients, typically by a third. Our checks add no k-points between the lines that a note describes, so a value can occasionally be off by several times what they show, above all where many bands cross near an edge, as in a supercell."}, "notes": ["Each mass is that of one parabolic band with as many holes and the same conductivity or Seebeck coefficient.", "The values without an axis are for grains of all orientations side by side. In so low a symmetry the axes are the conductivity's principal ones, which are found anew at each doping and temperature.", "While one sign of carrier conducts, the coefficient depends on how the relaxation time changes with energy, and not on its length. The second set of values has scattering in proportion to the density of states, which in doped crystals missed measurements by more, nearly always falling short, and sometimes had the wrong sign.", "The highest power factor is sought among the dopings of 10¹⁷ to 10²¹ per cm³ that give the coefficient the carriers' own sign, and leave the Fermi level within 0.5 eV of the gap.", "Doping only moves the Fermi level in the static crystal's bands, which is crude at 10²¹ per cm³. Phonon drag and polarons are left out, and whether the crystal can be so doped or so heated isn't calculated.", "The remaining notes are on the crystal's structure and ground state.", "The gap in r²SCAN+rVV10 is typically 20 to 30% too narrow, by our tests."], "caution": "Some of these results are doubtful; see the notes after them.", "structure": {"cell": {"a": 5.891, "b": 10.936, "c": 11.636, "alpha": 62.13, "beta": 87.03, "gamma": 81.14}, "sites": [["Na", "2i", 0.2085, 0.1532, 0.4073], ["C", "2i", 0.0148, 0.1109, 0.8023], ["C", "2i", 0.0204, 0.8911, 0.3139], ["C", "2i", 0.0787, 0.5211, 0.6971], ["C", "2i", 0.169, 0.8552, 0.1327], ["C", "2i", 0.1754, 0.2178, 0.0876], ["C", "2i", 0.2359, 0.4093, 0.1206], ["C", "2i", 0.2416, 0.8589, 0.3703], ["C", "2i", 0.2565, 0.4448, 0.4256], ["C", "2i", 0.2977, 0.4606, 0.2139], ["C", "2i", 0.3892, 0.8239, 0.1862], ["C", "2i", 0.425, 0.8258, 0.3023], ["C", "2i", 0.4578, 0.7807, 0.8383], ["N", "2i", 0.1603, 0.4123, 0.3314], ["N", "2i", 0.2954, 0.2583, 0.1681], ["H", "2i", -0.0097, 0.2359, 0.0993], ["H", "2i", 0.0511, 0.4354, 0.1008], ["H", "2i", 0.0936, 0.4064, 0.7377], ["H", "2i", 0.1257, 0.077, 0.6403], ["H", "2i", 0.1572, 0.5447, 0.7658], ["H", "2i", 0.1406, 0.855, 0.0415], ["H", "2i", 0.1873, 0.0836, 0.8436], ["H", "2i", 0.1758, 0.5627, 0.608], ["H", "2i", 0.1593, 0.4034, 0.5149], ["H", "2i", 0.2277, 0.1071, 0.1167], ["H", "2i", 0.2124, 0.2788, -0.0165], ["H", "2i", 0.2484, 0.5585, 0.3887], ["H", "2i", 0.2778, 0.576, 0.1621], ["H", "2i", 0.3181, 0.4666, 0.0263], ["H", "2i", 0.3622, 0.7514, 0.7795], ["H", "2i", 0.3998, 0.73, 0.9397], ["H", "2i", 0.435, 0.395, 0.4478], ["H", "2i", 0.4025, 0.1995, 0.6574], ["H", "2i", 0.4184, 0.8939, 0.8005], ["H", "2i", 0.4778, 0.4229, 0.2454], ["H", "2i", 0.4648, 0.2029, 0.8629], ["S", "2i", 0.2879, 0.8598, 0.5177]], "relaxed_in": "r²SCAN+rVV10", "starting_structure": "a measured one from the Crystallography Open Database"}, "values": {"net_doping_per_cm3": [1e+18, 1e+19, 1e+20, 1e+21], "seebeck_coefficient_microvolt_per_K": {"300 K": [690, 492, 291, 72], "600 K": [716, 518, 318, 109], "900 K": [744, 545, 346, 146]}, "seebeck_coefficient_with_scattering_by_density_of_states_microvolt_per_K": {"300 K": [688, 490, 291, 84], "600 K": [744, 546, 348, 155], "900 K": [797, 598, 401, 212]}, "seebeck_coefficient_by_axis_microvolt_per_K": {"best conducting": {"300 K": [690, 491, 291, 70], "600 K": [707, 508, 308, 93], "900 K": [728, 529, 330, 128]}, "second": {"300 K": [689, 490, 291, 83], "600 K": [778, 580, 383, 205], "900 K": [826, 628, 429, 221]}, "third": {"300 K": [700, 501, 302, 92], "600 K": [734, 535, 334, 110], "900 K": [732, 533, 333, 118]}}, "conductivity_over_relaxation_time_1e18_per_ohm_m_s": {"300 K": [0.0026, 0.026, 0.26, 1.9], "600 K": [0.0015, 0.015, 0.15, 1.1], "900 K": [0.0011, 0.011, 0.1, 0.86]}, "conductivity_over_relaxation_time_by_axis_1e18_per_ohm_m_s": {"best conducting": {"300 K": [0.0068, 0.068, 0.66, 4.8], "600 K": [0.0037, 0.037, 0.36, 2.7], "900 K": [0.0025, 0.025, 0.25, 1.9]}, "second": {"300 K": [0.00073, 0.0073, 0.07, 0.5], "600 K": [0.0005, 0.005, 0.049, 0.45], "900 K": [0.00052, 0.0052, 0.052, 0.51]}, "third": {"300 K": [0.00036, 0.0036, 0.035, 0.27], "600 K": [0.00024, 0.0024, 0.024, 0.19], "900 K": [0.00018, 0.0017, 0.017, 0.13]}}, "fermi_level_below_the_valence_band_top_eV": {"300 K": [-0.17, -0.11, -0.05, 0.02], "600 K": [-0.38, -0.26, -0.14, 0.0], "900 K": [-0.59, -0.41, -0.23, -0.03]}, "conductivity_mass_in_electron_masses": {"300 K": [11, 11, 11, 15], "600 K": [19, 19, 19, 25], "900 K": [26, 26, 27, 33]}, "seebeck_mass_in_electron_masses": {"300 K": [4.6, 4.6, 4.4, 2.5], "600 K": [2.8, 2.8, 2.7, 2.0], "900 K": [2.3, 2.3, 2.3, 2.0]}, "highest_power_factor_over_relaxation_time_1e10_W_per_m_K2_s": {"300 K": 2.7, "600 K": 2.0, "900 K": 2.1}, "doping_at_that_power_factor_per_cm3": {"300 K": 3e+20, "600 K": 4e+20, "900 K": 5e+20}, "seebeck_coefficient_at_that_power_factor_microvolt_per_K": {"300 K": 198, "600 K": 202, "900 K": 199}, "gap_of_these_bands_eV": 3.3}, "ground_state": {"method": "r²SCAN+rVV10", "program": "dft", "energy_above_hull_meV_per_atom": 129, "magnetic_order": "none"}, "notes_on_the_results": {"notes": ["The holes are so heavy that they may hop rather than move in bands, which the calculation assumes.", "The bands have a gap of 3.30 eV, against a gap of 3.30 eV without spin–orbit coupling.", "Within 0.3 eV of their top, the valence bands have maxima at the zone-boundary point k = (0.5, 0.5, 0.5) (one valley) and at the zone-boundary point k = (0.5, 0, 0) (one valley, 0.14 eV lower). Here k is in the reciprocal axes of the conventional cell. Valleys with a barrier of under 15 meV between them count as one. Where two bands cross, the interpolation can make the crossing look like a valley.", "The sums count the calculated bands' states within 1.2 eV of the band edges, with BoltzTraP2's limit on the Fermi function's argument (fd._FD_XMAX) set to 60. For the second set, our script finds the mean squared velocity at each energy in bins of 0.005 meV, on up to eight randomly shifted k-meshes.", "BoltzTraP2 interpolated the bands from 146 k-points that symmetry leaves distinct, and misses further points near the edges by about 1 meV. The crystal's lattice planes lie up to 10.3 Å apart, so each k-point near a band edge was put on a line of 12 across the zone, at right angles to those planes. As a check, the sums were repeated with lines of half as many, and with a Fourier series that is smoother from one line to the next, each time with other random shifts. That changes the given tables of Seebeck coefficients and conductivities by 2% or less, with a coefficient's size taken as at least 86 μV/K and at most 500.", "The remaining notes are on the crystal's structure and ground state.", "Its volume ends 6% smaller than in the measured structure from which it began. The calculation leaves out thermal and zero-point expansion."]}, "run_times": {"this_property": ["r²SCAN single point, 2 runs (74 atoms): 8 s (16 k-points) and 32 s (72 k-points) on 16 vCPUs (AMD EPYC).", "r²SCAN single point with band energies, 3 runs (74 atoms, 16 k-points): from 14 s (bands at 15 k-points) to 37 s (bands at 82 k-points) on 16 vCPUs (AMD EPYC), summing to 76 s.", "r²SCAN+SOC single point with band energies, 2 runs (74 atoms, 16 k-points): 77 s (bands at 37 k-points) and 2.4 min (bands at 40 k-points) on 16 vCPUs (Intel Xeon).", "r²SCAN+SOC single point with band energies (74 atoms, 16 k-points, bands at 115 k-points): 4.2 min on 16 vCPUs (Intel Xeon).", "BoltzTraP2, band interpolation and Boltzmann transport, 3 runs (74 atoms, 11 bands): from 14 s to 16 s (both of those: 146 irreducible k-points) on 4 vCPUs (AMD EPYC), summing to 44 s.", "BoltzTraP2, band interpolation and search for valleys (74 atoms, 11 bands, 37 irreducible k-points): 2 s on 4 vCPUs (Intel Xeon).", "Together these used 2.7 vCPU-hours."]}}